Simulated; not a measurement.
{"formula": "C17H14NOP", "space_group": "P-1", "property": "relaxed structure and formation energy", "method": {"name": "r²SCAN+rVV10", "program": "dft", "known_error": "On molecular and organic crystals with hydrogen in our tests, none with a Hubbard U, it put 14 formation energies 0.1 eV per atom below their measured enthalpies, and made volumes 5% too small, on average. Its competing phases and elements may have used any of our builds. Put on one zero, their energies agreed within 0.13 meV per atom in nine of ten, but about one magnetic run in fifty ended in another state."}, "notes": ["The hull is built from a list of measured and predicted phases of these elements, in the same method. Most of those were relaxed by a learned potential and then loosely by DFT, which in a few left the potential's cell as it was.", "The formation energy leaves out zero-point energy, which matters with so much hydrogen, and in our tests those of compounds rich in N–H bonds lay 0.06 to 0.19 eV per atom below their measured enthalpies.", "The cohesive energy is relative to free atoms, and not to free molecules.", "An organic compound can lie far above the hull and still keep, since its bonds change only over high barriers.", "The groups are judged by their atoms' distances, and leave out bonds to metals.", "A label such as C1 counts that element's sites, in the structure's order.", "The formation energy is relative to graphite, H₂ molecules, black P (measured enthalpies usually start from red P or else from white P, which lies higher), O₂ molecules and N₂ molecules.", "Our list of phases has no other structure of this formula, so none was compared.", "In a crystal of molecules, the gap in r²SCAN+rVV10 was typically 35 to 45% narrower than by G₀W₀ in our tests."], "structure": {"cell": {"a": 8.081, "b": 8.966, "c": 10.258, "alpha": 71.32, "beta": 74.7, "gamma": 79.04}, "sites": [["C", "2i", 0.0251, 0.2306, 0.3931], ["C", "2i", 0.0723, 0.3378, 0.1407], ["C", "2i", 0.0787, 0.8476, 0.1841], ["C", "2i", 0.0769, 0.7184, 0.8579], ["C", "2i", 0.1126, 0.6849, 0.2407], ["C", "2i", 0.1242, 0.3144, 0.2664], ["C", "2i", 0.124, 0.827, 0.6057], ["C", "2i", 0.1759, 0.801, 0.731], ["C", "2i", 0.1988, 0.9307, 0.0729], ["C", "2i", 0.2692, 0.604, 0.1883], ["C", "2i", 0.2935, 0.4598, 0.5094], ["C", "2i", 0.3172, 0.4093, 0.649], ["C", "2i", 0.3357, 0.3525, 0.4326], ["C", "2i", 0.3531, 0.8511, 0.0179], ["C", "2i", 0.3879, 0.6886, 0.0765], ["C", "2i", 0.3842, 0.2574, 0.7071], ["C", "2i", 0.436, 0.1469, 0.626], ["H", "2i", 0.0426, 0.0897, 0.775], ["H", "2i", 0.0172, 0.6201, 0.325], ["H", "2i", 0.0626, 0.21, 0.4919], ["H", "2i", 0.1155, 0.6995, 0.956], ["H", "2i", 0.1489, 0.4012, 0.0409], ["H", "2i", 0.1696, 0.0573, 0.0285], ["H", "2i", 0.1995, 0.8918, 0.506], ["H", "2i", 0.2436, 0.5806, 0.4634], ["H", "2i", 0.2918, 0.8453, 0.731], ["H", "2i", 0.2811, 0.4936, 0.7106], ["H", "2i", 0.4061, 0.2175, 0.813], ["H", "2i", 0.4447, 0.9132, 0.9279], ["H", "2i", 0.4382, 0.121, 0.4329], ["H", "2i", 0.5075, 0.6259, 0.0329], ["P", "2i", 0.3265, 0.3903, 0.2482], ["O", "2i", 0.4921, 0.9911, 0.3332], ["N", "2i", 0.4031, 0.202, 0.4921]], "relaxed_in": "r²SCAN+rVV10", "before_relaxation": {"source": "a measured one from the Crystallography Open Database", "space_group": "P-1", "cell": {"a": 8.426, "b": 9.046, "c": 10.247, "alpha": 70.43, "beta": 75.03, "gamma": 79.88}, "sites": [["C", "2i", 0.0213, 0.2337, 0.4004], ["C", "2i", 0.0637, 0.3317, 0.1462], ["C", "2i", 0.0794, 0.8418, 0.183], ["C", "2i", 0.0821, 0.7247, 0.8469], ["C", "2i", 0.1096, 0.6793, 0.2371], ["C", "2i", 0.1163, 0.3129, 0.2704], ["C", "2i", 0.1243, 0.8245, 0.593], ["C", "2i", 0.1759, 0.8031, 0.7168], ["C", "2i", 0.1968, 0.9287, 0.0758], ["C", "2i", 0.2595, 0.6019, 0.1861], ["C", "2i", 0.2919, 0.4557, 0.5048], ["C", "2i", 0.3217, 0.4068, 0.6438], ["C", "2i", 0.3303, 0.3512, 0.4291], ["C", "2i", 0.3441, 0.8529, 0.0219], ["C", "2i", 0.3758, 0.6902, 0.0774], ["C", "2i", 0.3898, 0.2588, 0.7013], ["C", "2i", 0.4367, 0.1486, 0.6212], ["H", "2i", 0.02, 0.109, 0.78], ["H", "2i", 0.026, 0.618, 0.309], ["H", "2i", 0.058, 0.217, 0.487], ["H", "2i", 0.115, 0.708, 0.932], ["H", "2i", 0.131, 0.386, 0.052], ["H", "2i", 0.174, 0.044, 0.036], ["H", "2i", 0.191, 0.877, 0.503], ["H", "2i", 0.247, 0.56, 0.4641], ["H", "2i", 0.27, 0.846, 0.715], ["H", "2i", 0.292, 0.483, 0.697], ["H", "2i", 0.415, 0.224, 0.793], ["H", "2i", 0.423, 0.911, 0.943], ["H", "2i", 0.426, 0.133, 0.441], ["H", "2i", 0.476, 0.638, 0.0383], ["P", "2i", 0.3136, 0.3889, 0.245], ["O", "2i", 0.4935, 0.987, 0.3362], ["N", "2i", 0.3997, 0.2021, 0.4888]]}}, "values": {"formation_energy_eV_per_atom": -0.042, "energy_above_hull_meV_per_atom": 213, "cohesive_energy_eV_per_atom": 5.19, "band_gap_eV": 2.87, "gap_is_direct": false, "least_direct_gap_eV": 2.91, "density_g_per_cm3": 1.37, "volume_Å3_per_atom": 9.92, "magnetic_order": "none", "covalent_groups_of_non_metals_per_formula_unit": {"C17H14NOP": 1}, "dimensions_of_bonding": 0, "is_polar": false, "nearest_neighbours_Å": {"H–N": 1.04, "C–H": 1.08, "C–O": 1.25, "C–N": 1.36, "C–C": 1.37, "C–P": 1.82}, "neighbours": {"C1, C2, C3, C4, C5, C7, C8, C9, C11, C12, C14, C15 and C16": "1 H at 1.08 to 1.09 Å and 2 C at 1.37 to 1.43 Å (C–C–C 119 to 121°)", "C6 and C10": "2 C at 1.40 Å (119° apart) and 1 P at 1.82 to 1.83 Å", "C13": "1 N at 1.36 Å, 1 C at 1.37 Å (N–C–C 119°) and 1 P at 1.83 Å", "C17": "1 O at 1.25 Å, 1 N at 1.38 Å and 1 C at 1.43 Å", "H1, H2, H3, H4, H5, H6, H7, H8, H9, H10, H11, H12 and H14": "1 C at 1.08 to 1.09 Å", "H13": "1 N at 1.04 Å, facing 1 O at 1.71 Å (N–H···O 178°)", "P": "3 C (1 at 1.82 and 2 at 1.83 Å)", "O": "1 C at 1.25 Å", "N": "1 H at 1.04 Å and 2 C at 1.36 and 1.38 Å (C–N–C 125°)"}, "lowest_mixture_of_other_formulas": [{"formula": "CH4", "space_group": "I-43m", "share_of_atoms": 0.453, "formation_energy_eV_per_atom": -0.258, "structure_is_from": "the Materials Project"}, {"formula": "C", "share_of_atoms": 0.409}, {"formula": "(NH4)4P4O12", "space_group": "Cmce", "share_of_atoms": 0.088, "formation_energy_eV_per_atom": -1.334, "structure_is_from": "the Materials Project"}, {"formula": "PN2H", "space_group": "P2_12_12_1", "share_of_atoms": 0.039, "formation_energy_eV_per_atom": -0.521, "structure_is_from": "the Materials Project"}, {"formula": "P", "share_of_atoms": 0.01}], "energy_above_that_mixture_meV_per_atom": 213}, "measured": ["Measured at 100 K: a = 8.426 Å, b = 9.046 Å, c = 10.247 Å, α = 70.43°, β = 75.03° and γ = 79.88° (Journal of the American Chemical Society, 2011; COD 4105535). The relaxed volume is 4.7% smaller. In the measured cell, the relaxed fractional coordinates put every atom but H within 0.14 Å of its measured place, and every H within 0.28 Å. A measured place of H is often rough, above all where it was found with X-rays, which hardly see H and put it too near the atom that it is bonded to."], "notes_on_the_results": {"notes": ["DFT reaches this structure both by itself and after a learned potential has taken the relaxation's first steps. No distortion of lower symmetry was looked for, except any that an order of spins or orbitals brings, so the crystal may be unstable against one.", "The strongest bonds, judged by their lengths, form separate C₁₇H₁₄PON groups, and the shortest contact between those is H–O at 1.71 Å. Between atoms other than H it is O–N at 2.75 Å.", "No moments survive from a start with parallel spins.", "The band gap is indirect, from a point near k = (0.03, 0.25, 0.43) to the zone-boundary point k = (0.5, 0, 0). The least direct gap lies at Γ. Here k is in the reciprocal axes of the conventional cell."]}, "run_times": {"relaxation_and_ground_state": ["The learned potential PET-MAD, first guess at the structure, which DFT may not use (68 atoms): 90 s on 4 vCPUs (AMD EPYC).", "r²SCAN+rVV10 single point, 2 runs (68 atoms, spin-polarised): 12 s (12 k-points) and 15 s (18 k-points) on 16 vCPUs (AMD EPYC).", "r²SCAN+rVV10 relaxation, 5 runs (68 atoms): from 11 s (18 k-points, 2 steps) to 58 s (75 k-points, 2 steps) on 16 vCPUs, summing to 2.4 min.", "r²SCAN+rVV10 single point with band energies, 3 runs (68 atoms, 18 k-points): from 18 s (bands at 44 k-points) to 29 s (bands at 78 k-points) on 16 vCPUs, summing to 67 s.", "Together these used 70 vCPU-minutes."]}}